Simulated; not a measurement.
{"formula": "BiAlO3", "space_group": "Pnma", "property": "refractive index and optical absorption", "method": {"name": "r²SCAN by independent particles, moved to HSE06's gap, without excitons, local fields, phonons or spin–orbit coupling", "program": "dft", "known_error": "In our tests on 54 crystals with direct gaps over 1.2 eV, it missed the refractive index measured below the gap by 3% on average, while Abbe numbers were about a quarter too high, and absorption near the edge was often only half the measured."}, "notes": ["If p, d or f levels of Bi form a band edge, spin–orbit coupling mixes them, which can shrink the spread between polarisations.", "The onsets share the error of HSE06's gap. In our tests on 56 compounds of Tl, Pb or Bi, HSE06 without spin–orbit coupling missed the measured gap by 0.5 eV on average, and was usually too wide.", "The remaining notes are on the crystal's structure and ground state.", "With spin–orbit coupling a gap in r²SCAN is usually too narrow, so it needn't be nearer the real one than the gap without."], "caution": "Some of these results are doubtful; see the notes after them.", "values": {"refractive_index_at_long_wavelengths": 2.4, "electronic_permittivity": 5.77, "refractive_index_at_589_nm": 2.5, "refractive_index_at_589_nm_by_polarisation": {"along a": 2.48, "along b": 2.52, "along c": 2.51}, "birefringence_at_long_wavelengths": 0.027, "birefringence_at_589_nm": 0.036, "abbe_number": 19, "onset_of_direct_absorption_at_1_per_μm_eV": 3.68, "onset_above_band_gap_eV": 0.21, "onset_of_direct_absorption_at_10_per_μm_eV": 4.13, "direct_absorption_at_589_nm_per_μm": 0, "efficiency_of_an_ideal_solar_cell_0.5_μm_thick_by_direct_absorption_percent": 0.6}, "structure": {"cell": {"a": 5.383, "b": 7.549, "c": 5.328}, "sites": [["Bi", "4c", 0.0397, 0.25, 0.494], ["Al", "4a", 0, 0, 0], ["O", "4c", 0.4845, 0.25, 0.563], ["O", "8d", 0.2192, 0.5329, 0.7188]], "relaxed_in": "r²SCAN", "starting_structure": "a calculated one from the Alexandria database"}, "ground_state": {"method": "r²SCAN", "program": "dft", "energy_above_hull_meV_per_atom": 73, "magnetic_order": "none"}, "notes_on_the_results": {"notes": ["Every transition is moved up by 0.56 eV, which makes the least direct gap 3.67 eV, as in HSE06. The band gap in HSE06 is 3.47 eV, and without phonons nothing is absorbed between the two.", "The transition across r²SCAN's least direct gap, at Γ, is allowed: its Kane energy 2|p|²/m is 3.05 eV, as a mean over polarisations (0.00 along a, 9.1 along b and 0.00 along c).", "Some polarisation reaches 1 per μm at 3.67 eV, and at 4.05 eV all of them do, a spread of 0.38 eV. By axis, it is first reached at 4.05 eV along a, 3.67 eV along b and 4.05 eV along c.", "Up to 11 eV, the mean ε₂, smoothed by 0.1 eV, has peaks of 7.1 at 5.1 eV and 10 at 6.1 eV.", "Spin–orbit coupling, which is left out, narrows the least direct gap by 0.58 eV, and may move the onsets by as much. A solar cell's efficiency could be far from this one.", "The remaining notes are on the crystal's structure and ground state.", "Another structure of this formula, one built by analogy with a form of BiGaO₃, in space group Pcca, lies 27 meV per atom below the crystal.", "Another structure of this formula, a measured one (COD 4002369) in space group R3c, lies 20 meV per atom below the crystal.", "Without spin–orbit coupling, a wide gap in r²SCAN of an oxide of Bi is typically within about 10% of the measured edge of absorption."]}, "run_times": {"this_property": ["HSE06 single point with band energies (20 atoms, 54 k-points, bands at 7 k-points): 27 s on 16 vCPUs (AMD EPYC).", "r²SCAN single point with independent-particle optics (20 atoms, 72 k-points, 124 bands, k·p interpolation between the k-points): 54 s on 4 vCPUs (AMD EPYC).", "r²SCAN single point with independent-particle optics (20 atoms, 72 k-points, 1 k-point for the optics, 30 empty bands): 18 s on 4 vCPUs (AMD EPYC).", "Together these used 12 vCPU-minutes."]}}